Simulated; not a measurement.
{"formula": "CoHf3S6", "space_group": "R-3", "property": "magnetocrystalline anisotropy and orbital moments", "method": {"name": "r²SCAN with spin–orbit coupling, in the projected form, by second variation, summed by tetrahedra", "program": "dft", "known_error": "On 20 ferromagnetic metals in our tests, given their measured structures and orders, it had the measured easy direction for 16 and the anisotropy constant within a factor of two for 10, but another order can reverse its sign. r²SCAN has no unique form for spins that can tilt. On 60 random magnets with small cells, in the DFT code but with smearing, older PAW data and coarser k-meshes, the spin–orbit part in its multicollinear form, which we trust less, differed from the projected form's by a median of 21%, and had the other sign for 6. In the projected form, second variation came within 10% of self-consistent runs for 56 of the 58 of those that had both."}, "notes": ["These values belong to the calculated collinear order, which may well not be the real one, and another order would have others.", "With so heavy an element, second variation can be a third off a self-consistent result.", "The anisotropy is for 0 K, and includes the dipolar energy. We haven't tested the orbital moments against measurements.", "An element's sites are numbered as they come in the structure.", "The remaining notes are on the crystal's structure and ground state.", "Without a U, r²SCAN can turn an insulating sulfide or selenide with moments into a metal, as r²SCAN did GaV₄S₈ in our tests, though most such metals had no gap in HSE06 either.", "r²SCAN can give a metal moments that are too large, or that the real one lacks, and can choose the wrong order.", "r²SCAN puts the magnetic metals Cr, Fe and Co too low in energy beside many of their compounds, so this crystal's energy above the hull may be too high."], "caution": "The crystal's structure or ground state is in some doubt; see the notes after the results.", "values": {"anisotropy_constant_MJ_per_m3": 0.25, "anisotropy_energy_meV_per_magnetic_atom": 0.3, "easy_axis": "c", "direction_is_clear_of_the_k_point_error": true, "spin_magnetisation_T": 0.11, "orbital_moments_μB": {"spins along c": {"Co": 0.094, "Hf2": -0.003}, "spins along a": {"Co": 0.078, "Hf2": -0.007}}}, "structure": {"cell": {"a": 6.207, "c": 17.445}, "sites": [["Co", "3a", 0, 0, 0], ["Hf", "3b", 0, 0, 0.5], ["Hf", "6c", 0, 0, 0.1701], ["S", "18f", 0.0035, 0.3295, 0.081]], "relaxed_in": "r²SCAN", "starting_structure": "a calculated one from the Materials Project"}, "ground_state": {"method": "r²SCAN", "program": "dft", "energy_above_hull_meV_per_atom": 57, "magnetic_order": "ferromagnetic", "kind_of_order_is_decided_in_this_method": false}, "notes_on_the_results": {"notes": ["Spin–orbit coupling is added to the collinear state by second variation. In r²SCAN the spin moments within atomic spheres are Co 1.83 μB.", "The easy axis is c. Spins at right angles to it, along a, cost 0.300 meV per magnetic atom more, so K = 0.247 MJ/m³, to within about 0.005 from the k-points and how they are summed.", "In meV per magnetic atom, the energy along a less that along c is made of +0.289 from spin–orbit coupling in second variation with smearing, +0.013 from removing the smearing and −0.002 from the dipolar fields between the atoms (without a sample's shape). Half the change in each element's spin–orbit energy is Co +0.160, Hf +0.130, S −0.003. That splits what two elements cause together equally between them, and would add up to the first part if second order were exact.", "Orbital moments are means over a site's atoms, projected on orthogonalised (Löwdin) atomic orbitals, in second variation, and positive where parallel to the atom's spin.", "The anisotropy field 2|K|/M would be 5.5 T and the hardness 4.92, but no field, magnetic hardness or energy product is given as a value where μ₀M is under 0.2 T.", "The dipolar part is summed over the spin density of the run without spin–orbit coupling. It leaves out each atom's field on itself, taking an atom to be all the points that lie nearest to it.", "In its projected form, r²SCAN sees the spin density only along the direction that is being tested, so a tilt of the spins away from that direction has no exchange field.", "The finest k-mesh has 1,728 points. The directions' energies are summed on it by tetrahedra, which have no smearing but converge more slowly with the k-mesh. The density, the spin and orbital moments and the elements' shares have a Gaussian smearing of 0.1 eV. The PAW data and the cutoff, of 561 eV, are the defaults of the DFT code.", "The remaining notes are on the crystal's structure and ground state.", "The magnetic order is undecided, since the lowest states are too close to rank with confidence."]}, "run_times": {"this_property": ["r²SCAN single point (10 atoms, 6×6×6 k-mesh, spin-polarised): 22 s on 4 vCPUs (Intel Xeon).", "NumPy and SciPy, dipolar sum over the spin density: 6 s on 4 vCPUs (Intel Xeon).", "r²SCAN single point with force-theorem magnetic anisotropy, continued from the converged state (10 atoms, 6×6×6 k-mesh, 12×12×12 k-mesh for the non-self-consistent bands, spin-polarised): 3.5 min on 4 vCPUs (Intel Xeon).", "Together these used 16 vCPU-minutes."]}}